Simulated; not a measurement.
{"formula": "P", "space_group": "P-3m1", "property": "band gap", "method": {"name": "HSE06, without phonons or spin–orbit coupling, but for the values that name the coupling", "program": "dft"}, "notes": ["HSE06's band edges were sought on its k-mesh, at points where the ground state's bands lie at or near their edges, and where its own levels pointed to a narrower gap. So a place that symmetry doesn't fix is usually taken from those bands, and is only rough.", "Coordinates of k are in the reciprocal axes of the conventional cell."], "structure": {"cell": {"a": 3.27, "c": 4.658}, "sites": [["P", "2d", "1/3", "2/3", 0.1317]], "relaxed_in": "r²SCAN+rVV10", "starting_structure": "a calculated one from the Alexandria database"}, "values": {"band_gap_eV": 0.81, "gap_type": "indirect", "valence_top_at": "A", "conduction_bottom_at": "near k = (0, 0.38, 0.1)", "least_direct_gap_eV": 2.46, "least_direct_gap_at": "near k = (0, 0.23, 0.42)", "band_gap_with_spin_orbit_eV": 0.81}, "measured": ["Measured on P (black phosphorus): band gap 0.31 eV (direct, bulk).", "Measured on P (black phosphorus, Cmce): band gap 0.3 eV (bulk).", "Measured on P (black, Cmce): band gap 0.31 eV (electrical and photoconductivity measurements).", "Measured on P (black phosphorus (orthorhombic), Cmce): band gap 0.33 eV (4.4 K, scanning tunneling spectroscopy)."], "ground_state": {"method": "r²SCAN+rVV10", "program": "dft", "energy_above_hull_meV_per_atom": 53, "band_gap_eV": 0.32, "magnetic_order": "none"}, "notes_on_the_results": {"notes": ["Spin–orbit coupling doesn't change the gap in r²SCAN on this structure, and so is taken not to change HSE06's.", "The remaining notes are on the crystal's structure and ground state.", "The crystal's relaxation began in space group C2/m with 2 atoms in the primitive cell, and ended within 0.03 Å of the higher symmetry of space group P-3m1.", "The crystal lies 53 meV per atom above another structure of this formula, in space group P2/c."], "on_the_method": {"known_error": "In our tests on 27 semiconductors to which it gave under 1 eV, HSE06 missed the measured gap by 0.2 eV on average."}}, "run_times": {"this_property": ["HSE06 single point with band energies (2 atoms, 320 k-points, bands at 8 k-points): 7 s on 16 vCPUs (AMD EPYC).", "r²SCAN single point, 2 runs (2 atoms): 4 s (196 k-points) and 7 s (972 k-points) on 4 vCPUs (AMD EPYC).", "r²SCAN single point with band energies, 3 runs (2 atoms, 480 k-points): from 5 s (bands at 76 k-points) to 10 s (bands at 692 k-points) on 4 vCPUs (AMD EPYC), summing to 21 s.", "r²SCAN+SOC single point with band energies (2 atoms, 320 k-points, with a search for the band edges over many further k-points): 11 s on 4 vCPUs (AMD EPYC).", "Together these used 4.7 vCPU-minutes.", "Of these, the runs added for a study of the band edges with spin–orbit coupling (methods run: r²SCAN, r²SCAN+SOC) used 2.9 vCPU-minutes.", "A calculation may also rest on runs that weren't added for it."]}}